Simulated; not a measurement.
{"formula": "Ti6CN", "space_group": "P-31c", "property": "optical response and colour of a metal", "method": {"name": "r²SCAN", "program": "dft", "known_error": "In our tests on 21 metals, its reflectance near 633 nm missed the measured one by 4 percentage points in the median, but by 19 to 28 in copper, TiN and AuAl₂, and in an earlier test by 38 in VN."}, "notes": ["The spectrum is that of independent particles, without local fields or spin–orbit coupling. The free electrons' damping isn't calculated, but taken as 0.1 eV. The transitions between bands are smeared by 0.1 eV, and their lifetimes, which would smooth peaks and dips, are left out.", "A reflectance is a flat surface's at normal incidence, and the colour is that of its mirror reflection in daylight. They and ε are means over polarisations. The film is free-standing and has that mean ε, and the sunlight is AM1.5G. The sphere is far smaller than the wavelength, and a value for a range is a mean over photon energy. The dip is the lowest clear local minimum from 390 to 750 nm, and its place is only rough.", "The lowest plasmon is taken as the first energy at which ε₁ rises through zero with an ε₂ under 2, or under 5 if that zero is sharp. The strongest peak of energy loss can lie far higher. Over 8 eV ε₁ often grazes zero, so the plasmon can be many eV wide, and another zero could have counted. Its energy hasn't been tested against measurement."], "structure": {"cell": {"a": 5.178, "c": 9.72}, "sites": [["Ti", "12i", 0.0103, 0.3317, 0.1235], ["C", "2c", "1/3", "2/3", 0.25], ["N", "2b", 0, 0, 0]], "relaxed_in": "r²SCAN", "starting_structure": "a calculated one from the Alexandria database"}, "values": {"unscreened_plasma_energy_of_free_electrons_eV": 1.78, "least_unscreened_plasma_energy_over_polarisations_eV": 1.66, "polarisation_of_plasmon_and_onset": "none, as they are those of the mean ε", "lowest_plasmon_eV": 17.3, "interband_onset_eV": null, "reflectance_percent": {"450 nm": 47, "550 nm": 51, "633 nm": 56, "650 nm": 56}, "permittivity_at_633_nm": {"ε1": -0.98, "ε2": 22}, "dip_in_reflectance": {"wavelength_nm": 390, "reflectance_percent": 43}, "interband_ε2": {"0.5 eV": 65, "0.75 eV": 46, "1 eV": 27, "1.25 eV": 29, "1.5 eV": 26, "2 eV": 21, "3 eV": 12, "5 eV": 7.9}, "plasmonic_quality_−ε1/ε2_at_633_nm": 0.04, "colour_CIELAB": {"L*": 77, "a*": 1, "b*": 5, "C*": 5}, "sunlight_absorbed_by_an_opaque_piece_percent": 45, "daylight_through_a_10_nm_film_percent": 25, "width_of_hyperbolic_range_eV": 0.0, "absorption_of_a_small_sphere_in_water_um2_per_um3": {"400 to 700 nm": 16, "700 to 1350 nm": 4.7}, "mean_interband_ε2_from_800_to_2500_nm": 36}, "ground_state": {"method": "r²SCAN", "program": "dft", "energy_above_hull_meV_per_atom": 58, "magnetic_order": "none"}, "notes_on_the_results": {"notes": ["The free electrons' plasma energy is 1.78 eV (1.8 across c and 1.7 along c). The mean ε₁ first rises through zero at 0.17 eV, but with an ε₂ of 159 that is too damped to count as a plasmon. The lowest zero that is sharp, or has little loss, is the plasmon at 17.30 eV.", "Up to 8 eV, the mean ε₂ of the transitions between bands has a local peak of 8.5 at 6.7 eV. It is already over 1 at 0.3 eV, the lowest energy that is looked at, so no onset is given. A clear window, in which it stays under 1 just above the plasmon, is looked for only where the plasmon lies under 5 eV.", "At 633 nm, by axis, ε is −2.8 + 23i across c and 2.7 + 20i along c. Depending on the polarisation, it reflects 58% across c and 51% along c, a contrast of 7 points.", "The absorption of a small sphere of it in water has no strong, clear peak between 0.5 and 5 eV, but rises to 63 μm² per μm³ by 5 eV. The sphere's plasmon needs ε₁ near −3.5 and a small ε₂.", "From 1.81 eV to 3.06 eV, ε₁ is negative for one polarisation and positive for another, and that is the widest of several such stretches. But to count as hyperbolic it has to be larger in size than ε₂ in both, and no such range is 0.05 eV wide. Within that stretch it comes nearest at 2.60 eV, where ε is −2.5 + 14i across c and 3.0 + 14i along c."]}, "run_times": {"this_property": ["r²SCAN single point with independent-particle optics (16 atoms, 324 k-points, 130 empty bands): 28 min on 4 vCPUs (AMD EPYC)."]}}